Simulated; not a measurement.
{"formula": "InAl2N3", "space_group": "Cmc2_1", "property": "Bader charges", "method": {"name": "r²SCAN, with Bader's analysis of the density", "program": "our DFT code", "known_error": "In our tests on over 100 crystals, our DFT code's and VASP's mean charges of an element differed by 0.01 e in the median, and by about 0.3 e at most, in perchlorates, where our DFT code's match a calculation with all the electrons."}, "notes": ["Sites are numbered by element in the order of the structure's list, and are given only where an element's atoms differ by 0.05 e or more.", "A Bader charge is not an oxidation state: in a salt it's usually smaller, and in an alloy it also counts how the atoms share the space.", "Our own script averages the atoms' charges, and gives any maximum of the density on a bond between two like atoms of a non-metal or metalloid to those atoms.", "The remaining notes are on the crystal's structure and ground state.", "The gap in r²SCAN is typically 20 to 30% too narrow, by our tests."], "structure": {"cell": {"a": 9.76, "b": 5.612, "c": 5.199}, "sites": [["In", "4a", 0, 0.178, 0], ["Al", "8b", 0.1717, 0.3368, 0.4945], ["N", "4a", 0, 0.2014, 0.5799], ["N", "8b", 0.185, 0.3514, 0.13]], "relaxed_in": "r²SCAN", "starting_structure": "a calculated one from the Materials Project"}, "values": {"mean_charges_e": {"In": 1.55, "Al": 2.48, "N": -2.17}, "charges_of_unlike_sites_e": {"N1": -2.03, "N2": -2.25}, "mean_basin_volumes_Å3": {"In": 14.2, "Al": 3.8, "N": 16.4}}, "ground_state": {"method": "r²SCAN", "program": "our DFT code", "energy_above_hull_meV_per_atom": 8, "magnetic_order": "none"}, "run_times": {"this_property": ["Our DFT code, r²SCAN single point with Bader charges (12 atoms, 256 k-points): 18 s on 4 vCPUs (AMD EPYC)."]}}